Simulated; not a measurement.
{"formula": "Ti3Ni2IrAl3", "space_group": "P-62m", "property": "Bader charges", "method": {"name": "r²SCAN, with Bader's analysis of the density", "program": "our DFT code", "known_error": "In our tests on over 100 crystals, our DFT code's and VASP's mean charges of an element differed by 0.01 e in the median, and by about 0.3 e at most, in perchlorates, where our DFT code's match a calculation with all the electrons."}, "notes": ["A Bader charge is not an oxidation state: in a salt it's usually smaller, and in an alloy it also counts how the atoms share the space.", "Our own script averages the atoms' charges, and gives any maximum of the density on a bond between two like atoms of a non-metal or metalloid to those atoms.", "Electrons between the atoms, as in an electride, count as an atom's unless the density has a maximum there.", "The values leave out spin–orbit coupling."], "caution": "The crystal's structure or ground state is in some doubt; see the notes after the results.", "structure": {"cell": {"a": 7.113, "c": 2.943}, "sites": [["Ti", "3f", 0.382, 0, 0], ["Ni", "2d", "1/3", "2/3", 0.5], ["Ir", "1a", 0, 0, 0], ["Al", "3g", 0.7075, 0, 0.5]], "relaxed_in": "r²SCAN", "starting_structure": "a calculated one from the Open Quantum Materials Database"}, "values": {"mean_charges_e": {"Ti": 1.29, "Ni": -2.13, "Ir": -3.6, "Al": 1.33}, "mean_basin_volumes_Å3": {"Ti": 10.6, "Ni": 20.8, "Ir": 29.3, "Al": 8.7}}, "ground_state": {"method": "r²SCAN", "program": "our DFT code", "energy_above_hull_meV_per_atom": 97, "magnetic_order": "ferromagnetic"}, "notes_on_the_results": {"notes": ["The remaining notes are on the crystal's structure and ground state.", "DFT often gives a metal weak moments that the real one lacks, so this one's may not be real."]}, "run_times": {"this_property": ["Our DFT code, r²SCAN single point with Bader charges (9 atoms, 833 k-points, spin-polarised): 79 s on 4 vCPUs (AMD EPYC)."]}}